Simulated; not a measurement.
{"formula": "CaSe", "space_group": "Fm-3m", "property": "the electronic and static permittivities, Born charges and optical vibrations at Γ", "method": {"name": "the dielectric response, starting from the crystal as relaxed in r²SCANh", "program": "our DFT code", "run_in": "r²SCANh", "by_quantity": ["birefringence: r²SCANh, of the electrons alone, at long wavelengths; in size", "refractive index: r²SCANh, of the electrons alone, at long wavelengths"], "in_general": "Perturbation theory gives the electronic permittivity and, except in most magnets, the Born charges. Where it can't take the ground state's functional, another stands in. Harmonic vibrations give the ions' part. Against measurements, r²SCAN's electronic permittivity was typically 5% off (HSE06's 2%), at worst 31% high or 66% low, and the top frequency 3%. Across 120 crystals, r²SCAN's static permittivity was typically 4% off below 20, and 21% above. Our DFT code gives the electrons' response and force constants. A repeat uses VASP. Our own scripts take slopes where runs give only forces or Berry phases, impose symmetry and sum rules, find the modes, and apply Gonze and Lee's formulas.", "caveats": ["Our DFT code calculated the response to a field and the vibrations at Γ by perturbation theory in r²SCANh, for the relaxed crystal. The field's k-mesh was a little too coarse. So the response is corrected by two thirds of the change that r²SCAN shows from that mesh to a converged one, since HSE06's electronic permittivity changed by about that share in our tests."]}, "structure": {"cell": {"a": 5.935}, "sites": [["Ca", "4a", 0, 0, 0], ["Se", "4b", 0.5, 0.5, 0.5]], "relaxed_in": "r²SCANh", "starting_structure": "a measured one from the Crystallography Open Database"}, "values": {"electronic_permittivity": 4.89, "static_permittivity": 10.7, "refractive_index": 2.212, "birefringence": 0, "lowest_optical_vibration_at_Γ_in_cm⁻¹": 181, "highest_vibration_at_Γ_without_the_longitudinal_shift_in_cm⁻¹": 181, "highest_vibration_at_Γ_with_the_longitudinal_shift_in_cm⁻¹": 267}, "notes_on_the_results": {"notes": ["Our DFT code calculated the response to a field and the vibrations at Γ by perturbation theory in r²SCANh, for the relaxed crystal. The field's k-mesh was a little too coarse. So the response is corrected by two thirds of the change that r²SCAN shows from that mesh to a converged one, since HSE06's electronic permittivity changed by about that share in our tests. Uncorrected, its mean is 4.87.", "Electronic permittivity ε∞, with the ions held: 4.89. Well below the gap and above the vibrations, the mean gives a refractive index of 2.212.", "Born charges in e, as means over directions: Ca +2.32, Se −2.32.", "Static permittivity, with the ions free and the cell held: 10.7. The ions' part comes from the vibration at 181 cm⁻¹, whose kinetic energy is 66% Ca and 34% Se.", "Optical vibrations at Γ, without the longitudinal shift, in cm⁻¹: 181* (×3). Those marked * are infrared-active. With the field that a long polar wave brings, the highest frequency in any direction is 267 cm⁻¹."]}, "run_times": {"this_calculation": ["Our DFT code, r²SCANh DFPT Γ-point phonons with their ground state (2 atoms, 6×6×6 k-mesh): 19 s on 16 vCPUs (Intel Xeon).", "Our DFT code, r²SCANh single point (2 atoms, 4×4×4 k-mesh): 3 s on 16 vCPUs (Intel Xeon).", "Our DFT code, r²SCANh DFPT permittivity and Born charges with their ground state, 2 runs (2 atoms): 5 s (4×4×4 k-mesh) and 13 s (6×6×6 k-mesh) on 16 vCPUs (Intel Xeon).", "Our DFT code, r²SCAN DFPT permittivity and Born charges with their ground state, 2 runs (2 atoms, 6×6×6 k-mesh): 6 s and 19 s (6×6×6 k-mesh for the field's response in a reduced basis) on 4 vCPUs (Intel Xeon).", "Together these used 12 vCPU-minutes."]}}